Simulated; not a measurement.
{"formula": "Sr2Bi2O2S3", "space_group": "C2/m", "property": "point defect", "of": {"defect": "Eu on Bi's site"}, "method": {"name": "HSE06 supercell at one k-point, with the atoms held where r²SCAN left them after a search in PBEsol, and corrected for its size", "program": "VASP 6.6.1, with our DFT code for the band gap and the permittivities, and pydefect 0.10.1 for the correction", "known_error": "Levels of a 4f shell weren't checked against measurement, but in r²SCAN Eu's lay 1.1 and 2.9 eV nearer the valence band, in two crystals, than an empirical model of spectra puts them."}, "notes": ["Charges from +2 to −2 were calculated, in a supercell of 54 atoms whose images lie 10.0 Å apart. There, at one mean-value k-point, away from Γ, VASP relaxed 17 defect structures with PBEsol, and then, with r²SCAN, the best at each charge that the defect held. A relaxation stops, often at its first step in the second functional, once it is predicted to gain under 4 meV more in the first or 8 meV in the second, and that gain is counted. One that runs out of steps may have up to 50 meV left. The size correction (after Kumagai and Oba) uses a static permittivity of 12 to 109 by axis.", "Each charge's spin was set by Hund's rule. An electron that might trap itself beside it wasn't sought.", "The remaining notes are on the crystal's structure and ground state.", "Without spin–orbit coupling, the gap in r²SCAN of a compound of Pb, Bi or Po can be far wider than the real one, as it is in PbTe and Bi₂Te₃.", "With spin–orbit coupling a gap in r²SCAN is usually too narrow, so it needn't be nearer the real one than the gap without."], "caution": "Some of these results are doubtful; see the notes after them.", "values": {"stable_charges": null, "transition_levels": null}, "structure": {"cell": {"a": 13.143, "b": 3.981, "c": 9.514, "beta": 124.19}, "sites": [["Sr", "4i", 0.0981, 0, 0.3913], ["Bi", "4i", 0.3079, 0, 0.8642], ["O", "4i", 0.313, 0, 0.6509], ["S", "2a", 0, 0, 0], ["S", "4i", 0.3705, 0, 0.2865]], "relaxed_in": "r²SCAN", "starting_structure": "a calculated one, made by putting other elements into a structure from the Materials Project or the Crystallography Open Database and relaxing it with the learned potential PET-OMat"}, "ground_state": {"method": "r²SCAN", "program": "our DFT code", "energy_above_hull_meV_per_atom": 0, "magnetic_order": "none"}, "notes_on_the_results": {"notes": ["VASP then ran HSE06 on three of the defect's structures and on the perfect cell, with the atoms held. Those are the states that were stable in r²SCAN or might become so, with any other spin that lay lowest in PBEsol but that neither of the two could hold, and the hybrid hasn't tested any other charge. The valence-band top is the perfect cell's highest level, moved by r²SCAN's step from its k-point to the true top, and the gap of 2.1 eV is HSE06's by our DFT code. These values leave out spin–orbit coupling, which narrows the ground state's gap by 0.47 eV.", "Its levels in HSE06 aren't settled, since not every run finished soundly.", "Counting from the valence-band top, the study from r²SCAN's energies, in the same gap, has (0/−1) at 1.10 eV; (−1/−2) at 1.99 eV.", "These further numbers aren't settled. HSE06 has only a state at a charge of −1, and so no level."]}, "run_times": {"this_property": ["Our DFT code, r²SCAN single point (9 atoms, 48 k-points): 7 s on 4 vCPUs (AMD EPYC).", "Our DFT code, HSE06 single point with band energies (9 atoms, 54 k-points, bands at 4 k-points): 1.7 min on 16 vCPUs (Intel Xeon).", "Our DFT code, r²SCAN single point with band energies (9 atoms, 108 k-points, bands at 4 k-points): 9 s on 4 vCPUs (Intel Xeon 6975P-C).", "Our DFT code, r²SCAN DFPT Γ-point phonons, permittivity and Born charges with their ground state (9 atoms, 81 k-points, further k-points of its own for the field's response): 54 s on 16 vCPUs (AMD EPYC).", "Our DFT code, r²SCAN DFPT Γ-point phonons with their ground state (9 atoms, 300 k-points): 41 s on 16 vCPUs (AMD EPYC).", "pydefect, finite-size charge corrections, 19 runs: 2 to 4 s each on 4 vCPUs, summing to 43 s.", "Its runs, timed or not, include those on the perfect crystal, and the semilocal search for the defect's structures."]}}